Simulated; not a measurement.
{"material": "amorphous SiO₂/largely crystalline HfO₂ with an oxide layer of 50% Dy and 50% P", "family": "dipole layers between amorphous silica and largely crystalline hafnia", "design": {"dopant": "Dy", "codopant": "P", "share": 50}, "added_cations_1e14_per_cm2": {"Dy": 3.63, "P": 3.63}, "method": "Learned potentials made this structure. NEP89 quenched the two films, and PET-MAD relaxed them, and then, with every mass set to 25 u, melted the middle of the stack at 5000 K, held it at 3200 K for 4.5 ps, cooled it to 1400 K in 9 ps and then to 100 K, and relaxed it. r²SCAN in our DFT code at 500 eV (PAW, Γ point, dipole correction) then relaxed it for up to 12 steps, towards 0.12 eV/Å. Atoms tagged 0 stayed where the potentials put them, and those tagged 2 moved as one body. The undoped stacks' and crystalline oxides' values were calculated beforehand in our DFT code, with the same PAW files. A threshold shift is the vacuum step of a blank, which is the same stack with a layer of HfO₂, less this stack's. The learned potential is poor for open 4f shells, so it melted Y in place of Dy, and only the DFT relaxation tells the two apart. There Dy is trivalent, with its 4f electrons held in the core, so their levels are left out of the gap. In trials with P alone, no chain of bonds joined the silica to the hafnia in 3 of 16 cells. The shift of such a cell is that of two separate faces with the oxide between them, and not of a bonded gate stack.", "check_against_measurements": "This method missed its check: for six elements, differences between mean shifts were 0.32 V off, where 0.25 was allowed and predicting no change gives 0.44. That supports a large change's direction, and not its size. The other quantities are unchecked. Measured with Dy alone, in other stacks: about −0.25 V from a 1 nm cap, of which an unknown share reached the interface (Van Elshocht et al., Journal of Vacuum Science and Technology B 27, 209, 2009). No measured shift was compared for P.", "limits": "There is no silicon channel, gate metal or fixed charge, and the layer was put at the interface by hand. The potentials have no explicit long-range electrostatics. PET-MAD's energies favour large dipoles more than r²SCAN's do, so it probably exaggerates differences between layers. The slab's free faces can set its gap. The melt's height is fixed by an assumed volume for each oxide, which the added thickness mostly repeats.", "note": "This is one small glass. Its step scatters from glass to glass by 0.6 to 1.2 V, depending on the layer, so only the mean of many is a prediction. A state's shares are as our DFT code divides it among the atoms, and another division would give other shares.", "caution": "Some of these results are doubtful; see the notes after them.", "zero_of_the_shifts": "The blank only adds HfO₂ to HfO₂, which should shift nothing, yet its vacuum step lies 0.26 ± 0.05 V from that of the stack with no layer, for an unknown cause. So the zero of these shifts is unsure by about that much, and those from the blank were mostly more negative than the measured ones. This layer's mean shift is negative from the blank and positive from the stack with no layer, so the calculation doesn't show which way it moves a threshold.", "threshold_shift_of_all_cells_V": {"mean": -0.204, "standard_error": 0.08, "cells": 128, "mean_from_the_stack_with_no_layer": 0.061}, "r2SCAN": {"vacuum_step_hafnia_less_silica_eV": 0.638, "slab_gap_eV": 3.551, "highest_filled_state_shares": {"O": 0.95, "Si": 0.0, "Hf": 0.05, "P": 0.0, "Dy": 0.0}, "lowest_empty_state_shares": {"O": 0.76, "Si": 0.24, "Hf": 0.0, "P": 0.0, "Dy": 0.0}, "threshold_shift_V": -1.934, "largest_force_left_eV_per_angstrom": 0.089, "dopants": {"Dy": {"effective_coordination_number": 5.25, "oxygen_bond_angstrom": 2.246, "share_of_its_oxygens_on_Si": 0.05, "share_of_its_oxygens_on_Hf": 0.63}, "P": {"effective_coordination_number": 3.93, "oxygen_bond_angstrom": 1.53, "share_of_its_oxygens_on_Si": 0.5, "share_of_its_oxygens_on_Hf": 0.12}}, "Si_O_Si_bridges": 43, "oxygens_on_one_Si": 10, "O_O_bonds": 0}, "structure_from_the_learned_potentials": {"cell_angstrom": [10.5, 10.5, 30.0], "elements": "O O Si O O O O Si O O O Si O O O Si O Si Si O O O O O O O Si O Si Si O O O Si O O Si O Si O Si O O O O Si O O Si O Si O O O O Si O O Si O O Si Si O O Si Si O Si Si O O O O Hf O O O O O O O O O Hf Hf O Hf Hf O O Hf O Hf O O O Hf O Hf Hf O O O O O O Hf Hf O O O Hf Hf O O Hf O Hf O O Hf O O O Hf O O O O Hf Hf O Hf O O O Hf O O O O Hf Hf O O O O P O Dy O O O O O Dy O Dy P O P O O P O O Dy", "tags": "100010011000011001001011001001101010111110011001111100111000010011110011221211122212221211122112112121212221221112121211222212211112221121112121111111111111111111111111", "positions_angstrom": [[6.358, 9.235, 9.97], [10.329, 9.98, 5.557], [3.38, 1.358, 6.26], [6.757, 5.049, 8.454], [0.643, 9.324, 10.113], [6.169, 8.656, 5.756], [4.841, 9.188, 7.939], [3.533, 8.579, 11.758], [5.761, 5.127, 10.941], [3.032, 5.545, 5.332], [8.821, 7.913, 5.633], [7.364, 7.682, 6.3], [7.902, 3.769, 6.485], [7.942, 7.302, 10.412], [2.745, 2.532, 10.189], [0.332, 0.782, 6.375], [10.494, 8.426, 7.665], [4.022, 2.147, 9.26], [10.331, 9.633, 8.754], [9.469, 2.91, 8.481], [8.308, 6.096, 12.783], [4.723, 3.605, 9.081], [3.731, 9.271, 10.321], [4.984, 0.938, 9.753], [10.488, 4.592, 6.777], [1.016, 7.548, 5.366], [8.833, 3.38, 9.922], [3.54, 8.05, 5.994], [9.413, 3.357, 6.92], [4.439, 5.662, 11.719], [1.128, 3.647, 11.783], [0.295, 0.471, 7.979], [9.792, 3.424, 13.36], [10.304, 8.426, 6.035], [4.435, 5.094, 13.227], [1.853, 0.997, 5.939], [0.515, 8.506, 11.513], [4.478, 7.264, 11.799], [2.078, 3.98, 10.495], [0.54, 1.365, 12.698], [0.135, 0.083, 13.719], [9.912, 2.078, 6.053], [6.963, 6.157, 5.996], [7.238, 3.092, 10.012], [9.042, 4.901, 10.477], [3.625, 4.202, 6.098], [1.872, 6.428, 7.497], [2.008, 8.105, 11.928], [7.643, 8.492, 9.356], [3.807, 9.604, 12.981], [6.106, 4.212, 9.66], [1.556, 10.224, 14.36], [3.558, 1.579, 7.867], [3.666, 2.724, 5.408], [1.126, 4.579, 9.32], [4.962, 9.822, 9.439], [3.829, 10.17, 15.604], [4.324, 0.111, 5.793], [2.386, 6.914, 6.013], [5.187, 4.408, 6.465], [7.48, 7.823, 7.9], [8.882, 6.322, 11.261], [4.714, 9.126, 6.338], [2.556, 3.998, 7.321], [10.304, 7.059, 11.367], [5.109, 5.287, 14.666], [3.023, 9.557, 14.42], [3.149, 7.849, 17.131], [6.7, 4.818, 6.842], [1.29, 4.928, 7.733], [5.519, 1.688, 18.7], [8.777, 9.647, 9.232], [6.437, 5.72, 24.604], [1.187, 8.474, 22.843], [2.819, 3.168, 18.918], [1.178, 5.747, 22.652], [4.667, 4.29, 19.016], [3.317, 2.054, 17.365], [9.857, 9.829, 21.02], [4.691, 8.476, 22.832], [4.689, 0.501, 22.647], [6.437, 0.47, 24.599], [2.942, 9.916, 21.037], [2.934, 5.722, 24.598], [9.939, 9.594, 23.141], [8.185, 1.757, 24.236], [2.871, 4.482, 20.972], [8.186, 7.006, 24.234], [1.205, 0.675, 20.492], [1.079, 2.035, 18.937], [8.313, 4.693, 19.002], [4.687, 1.759, 24.23], [4.685, 3.225, 22.841], [4.81, 0.786, 20.52], [6.532, 2.034, 20.868], [9.936, 8.159, 24.668], [1.257, 4.612, 18.885], [8.263, 0.763, 20.489], [6.434, 8.162, 24.656], [6.61, 3.329, 19.201], [4.686, 7.011, 24.225], [2.888, 6.963, 20.742], [6.434, 2.911, 24.665], [9.505, 7.944, 17.311], [1.182, 3.222, 22.841], [9.934, 5.717, 24.604], [8.193, 8.471, 22.843], [9.88, 8.515, 19.34], [9.932, 4.341, 23.134], [9.933, 2.909, 24.661], [8.293, 2.129, 18.932], [6.457, 4.839, 20.91], [8.331, 5.883, 20.585], [2.933, 4.342, 23.134], [9.995, 7.073, 20.838], [2.94, 8.161, 24.655], [4.53, 5.71, 20.503], [9.94, 0.469, 24.613], [9.977, 3.25, 19.218], [7.857, 7.497, 19.548], [2.934, 2.91, 24.661], [2.94, 9.594, 23.13], [8.192, 0.495, 22.656], [4.688, 5.746, 22.648], [1.022, 9.767, 19.078], [1.185, 1.758, 24.233], [2.941, 0.47, 24.598], [6.437, 9.864, 20.85], [9.962, 1.838, 20.806], [8.349, 9.94, 18.846], [4.634, 0.596, 17.166], [6.437, 4.343, 23.135], [8.183, 3.218, 22.841], [1.184, 7.008, 24.232], [9.994, 4.525, 20.951], [4.506, 9.954, 18.915], [8.184, 5.746, 22.652], [1.206, 5.887, 20.523], [3.104, 1.86, 20.41], [5.028, 3.849, 15.412], [1.182, 0.499, 22.652], [10.088, 3.738, 17.144], [6.443, 9.594, 23.13], [6.399, 8.8, 19.044], [5.102, 7.305, 19.417], [2.762, 7.936, 14.648], [0.954, 7.132, 18.856], [5.87, 1.481, 15.819], [2.965, 7.036, 15.905], [8.166, 7.832, 14.645], [0.056, 5.927, 17.168], [7.021, 3.437, 16.912], [4.319, 6.3, 15.626], [6.362, 9.409, 17.125], [10.257, 9.392, 12.654], [3.12, 5.106, 10.965], [2.854, 8.482, 19.242], [1.839, 6.029, 15.925], [8.348, 9.389, 16.318], [8.084, 6.366, 14.325], [6.606, 5.885, 14.537], [6.28, 2.93, 15.672], [7.198, 3.053, 14.469], [9.547, 0.498, 14.835], [10.481, 2.723, 12.255], [9.006, 5.493, 15.166], [9.596, 2.408, 11.011], [9.146, 3.077, 15.43]]}, "structure_after_r2SCAN": {"cell_angstrom": [10.5, 10.5, 30.0], "elements": "O O Si O O O O Si O O O Si O O O Si O Si Si O O O O O O O Si O Si Si O O O Si O O Si O Si O Si O O O O Si O O Si O Si O O O O Si O O Si O O Si Si O O Si Si O Si Si O O O O Hf O O O O O O O O O Hf Hf O Hf Hf O O Hf O Hf O O O Hf O Hf Hf O O O O O O Hf Hf O O O Hf Hf O O Hf O Hf O O Hf O O O Hf O O O O Hf Hf O Hf O O O Hf O O O O Hf Hf O O O O P O Dy O O O O O Dy O Dy P O P O O P O O Dy", "tags": "100010011000011001001011001001101010111110011001111100111000010011110011221211122212221211122112112121212221221112121211222212211112221121112121111111111111111111111111", "positions_angstrom": [[6.379, 9.239, 9.961], [10.329, 9.98, 5.557], [3.38, 1.358, 6.26], [6.757, 5.049, 8.454], [0.692, 9.342, 10.077], [6.169, 8.656, 5.756], [4.841, 9.188, 7.939], [3.567, 8.487, 11.723], [5.803, 5.091, 10.926], [3.032, 5.545, 5.332], [8.821, 7.913, 5.633], [7.364, 7.682, 6.3], [7.902, 3.769, 6.485], [7.918, 7.258, 10.419], [2.735, 2.514, 10.167], [0.332, 0.782, 6.375], [10.494, 8.426, 7.665], [4.024, 2.141, 9.264], [10.331, 9.633, 8.754], [9.469, 2.91, 8.481], [8.457, 5.97, 12.752], [4.723, 3.605, 9.081], [3.761, 9.201, 10.295], [4.973, 0.921, 9.751], [10.488, 4.592, 6.777], [1.016, 7.548, 5.366], [8.84, 3.341, 9.93], [3.54, 8.05, 5.994], [9.413, 3.357, 6.92], [4.482, 5.581, 11.73], [1.125, 3.607, 11.772], [0.295, 0.471, 7.979], [9.806, 3.285, 13.35], [10.304, 8.426, 6.035], [4.545, 4.94, 13.196], [1.853, 0.997, 5.939], [0.557, 8.463, 11.444], [4.514, 7.18, 11.782], [2.081, 3.962, 10.501], [0.616, 1.282, 12.626], [0.221, -0.003, 13.663], [9.912, 2.078, 6.053], [6.963, 6.157, 5.996], [7.244, 3.044, 9.981], [9.052, 4.871, 10.42], [3.625, 4.202, 6.098], [1.872, 6.428, 7.497], [2.038, 8.02, 11.839], [7.652, 8.46, 9.377], [3.85, 9.501, 12.936], [6.127, 4.182, 9.651], [1.63, 10.098, 14.297], [3.558, 1.579, 7.867], [3.666, 2.724, 5.408], [1.145, 4.579, 9.316], [4.975, 9.806, 9.445], [3.919, 9.865, 15.569], [4.324, 0.111, 5.793], [2.386, 6.914, 6.013], [5.187, 4.408, 6.465], [7.48, 7.823, 7.9], [8.914, 6.28, 11.227], [4.714, 9.126, 6.338], [2.556, 3.998, 7.321], [10.323, 7.045, 11.208], [5.254, 5.137, 14.624], [3.07, 9.369, 14.371], [3.15, 7.639, 16.981], [6.7, 4.818, 6.842], [1.29, 4.928, 7.733], [5.779, 1.312, 18.578], [8.79, 9.614, 9.248], [6.677, 5.314, 24.468], [1.427, 8.068, 22.707], [3.045, 2.821, 18.831], [1.419, 5.341, 22.516], [4.913, 3.919, 18.884], [3.543, 1.722, 17.272], [10.079, 9.443, 20.883], [4.931, 8.07, 22.695], [4.93, 0.095, 22.51], [6.678, 0.064, 24.463], [3.182, 9.53, 20.902], [3.175, 5.316, 24.461], [10.18, 9.188, 23.004], [8.426, 1.351, 24.1], [3.11, 4.086, 20.814], [8.426, 6.6, 24.097], [1.449, 0.299, 20.37], [1.321, 1.675, 18.836], [8.542, 4.33, 18.865], [4.927, 1.353, 24.094], [4.926, 2.819, 22.705], [5.049, 0.402, 20.403], [6.776, 1.66, 20.749], [10.177, 7.753, 24.532], [1.488, 4.25, 18.73], [8.501, 0.38, 20.36], [6.675, 7.756, 24.519], [6.843, 2.957, 19.092], [4.927, 6.605, 24.089], [3.122, 6.566, 20.624], [6.675, 2.505, 24.528], [9.754, 7.605, 17.194], [1.423, 2.816, 22.704], [10.174, 5.311, 24.468], [8.433, 8.065, 22.707], [10.124, 8.132, 19.227], [10.172, 3.935, 22.997], [10.174, 2.503, 24.525], [8.524, 1.754, 18.785], [6.694, 4.458, 20.769], [8.563, 5.509, 20.456], [3.174, 3.936, 22.997], [10.226, 6.688, 20.716], [3.18, 7.755, 24.518], [4.767, 5.33, 20.372], [10.18, 0.063, 24.476], [10.207, 2.874, 19.084], [8.075, 7.13, 19.433], [3.175, 2.504, 24.524], [3.18, 9.188, 22.993], [8.433, 0.089, 22.519], [4.928, 5.34, 22.512], [1.257, 9.397, 18.965], [1.425, 1.352, 24.096], [3.182, 0.064, 24.461], [6.68, 9.474, 20.699], [10.186, 1.455, 20.668], [8.594, 9.573, 18.685], [4.846, 0.278, 17.065], [6.677, 3.936, 22.999], [8.424, 2.812, 22.704], [1.424, 6.602, 24.096], [10.228, 4.139, 20.806], [4.738, 9.584, 18.785], [8.424, 5.339, 22.515], [1.436, 5.5, 20.397], [3.352, 1.471, 20.287], [5.155, 3.724, 15.415], [1.423, 0.093, 22.515], [10.276, 3.409, 17.015], [6.684, 9.188, 22.994], [6.613, 8.422, 18.902], [5.308, 6.93, 19.264], [2.764, 7.741, 14.506], [1.185, 6.76, 18.747], [5.875, 1.272, 15.597], [3.039, 6.829, 15.75], [8.352, 7.644, 14.634], [0.275, 5.583, 17.062], [7.204, 3.064, 16.743], [4.463, 6.222, 15.496], [6.596, 9.09, 16.992], [10.303, 9.325, 12.597], [3.145, 5.056, 10.978], [3.092, 8.104, 19.142], [2.0, 5.733, 15.731], [8.62, 9.163, 16.331], [8.238, 6.185, 14.314], [6.748, 5.726, 14.477], [6.353, 2.698, 15.508], [7.22, 2.884, 14.285], [9.646, 0.419, 14.78], [10.512, 2.637, 12.236], [9.124, 5.261, 15.125], [9.623, 2.352, 10.981], [9.17, 2.776, 15.4]]}, "notes_on_the_results": {"known_limit": "Where our DFT code holds a lanthanide's 4f shell in the core, it uses pslibrary's PAW files with an added f projector. That projector was set by agreement with VASP, so a repeat in VASP isn't wholly independent. "}, "run_times": ["melt and quench of 2 cells with the learned potential PET-MAD, 64 runs (168 atoms): 2,572 to 6,268 s each on 4 vCPUs (AMD EPYC, Intel Xeon).", "r²SCAN relaxation in our DFT code, 128 runs (168 atoms): 143 to 1,090 s each on 16 vCPUs (AMD EPYC, Intel Xeon).", "HSE06 single point in our DFT code, 4 runs (168 atoms): 658 to 1,428 s each on 16 vCPUs (AMD EPYC, Intel Xeon)."]}